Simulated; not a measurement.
{"material": "PdSi on InP(001)", "family": "semiconductors under one contact", "design": {"semiconductor": "InP", "face": "(001)", "contact": "PdSi"}, "name": "PdSi on InP(001)", "semiconductor": "InP", "semiconductor_face": "(001)", "contact": "PdSi", "contact_structure": "MnP type", "contact_space_group": "Pnma", "spin": "none, so any magnetic order is left out", "terminating_element": null, "segregated_element": null, "method": "Periodic cells of alternating semiconductor and contact, each with two interfaces and its own orientation of the contact, which takes the strain. The learned potential PET-MAD chose each cell's endings and arrangement. Our DFT code then relaxed all but the semiconductor's middle in r²SCAN (PAW, 480 eV). A barrier joins r²SCAN's Fermi level to the bulk's HSE06 band edges through the electrostatic potential in that middle, with spin–orbit coupling in the valence edge. It and the interface energy are means of the cell's two interfaces. The interface energy is against the bulk semiconductor and the strained contact, whose strain energy is the learned potential's, at the chemical potentials given, and against the pure element for any added atoms. A relaxation has settled once its forces are under 0.12 eV/Å and the next step promises under 0.03 eV, or once they are under 0.35 eV/Å and two steps have gained under 0.03 eV.", "check_against_measurements": {"summary": "The calculated electron barriers were compared with 84 published values, for cleanly laid metals and a few silicides on 16 semiconductors, and their difference between two semiconductors under one contact was 0.42 eV off (root mean square), or 0.38 eV without two partly finished cases. Diamond, SiC, GaN and ZnO were then set aside, as their barriers had been 0.6 to 1.2 eV off in separate checks of changing the contact, and on the other eleven it was 0.30 eV off, against 0.58 eV for predicting none, with barriers that were 0.16 eV too low on average, and nearly 0.4 eV on ZnS, ZnTe and CdTe. The difference between two contacts on one III–V crystal was worse than predicting none, and so was that between two nitrides or other such compounds on Si or Ge. On Ge, counting a later comparison, six of the seven contacts that were calculated under 0.35 eV measure 0.49 to 0.60. The ordered alloys, InAs, GaSb, AlSb, AlP, BP, BAs, BeTe, CdSe, the polar faces of CdS, compound contacts on any of these but Si and Ge, hole barriers, interface energies and the effect of changing the face are unchecked.", "properties": {"electron barrier": {"bar": "missed, with an error in a change of 0.42 eV, against a bar of 0.40 and 1.50 for predicting no change, once two partly finished cases are counted", "least_change_taken_as_resolved": "0.45 eV"}}, "failed": {"a barrier's change between two contacts on one III–V crystal": "an error in a change of 0.22 eV, against a bar of 0.40 and 0.17 for predicting no change", "a barrier's change between two nitrides or other such compounds on Si or Ge": "an error in a change of 0.36 eV, against a bar of 0.40 and 0.26 for predicting no change"}}, "notes": ["every interface is clean and at 0 K; the search lets the outer 3 to 4 Å of each crystal mix, which for a reactive metal can take up most or all of the contact, as that may be only 11 Å thick", "the search is short and can miss the lowest arrangement, and the barriers have no image lowering or band bending", "the k-mesh is shifted to leave out the zone's centre, so states at a band's very edge aren't sampled; a negative barrier means that the Fermi level lies in the band, and its size is rough", "VASP supplied the band edges' small steps from the k-mesh to the true extrema, and the spin–orbit shift"], "electron_barrier_eV": 0.45, "hole_barrier_eV": 0.89, "hse06_band_gap_eV": 1.34, "interface_energy_J_per_m2": 0.67, "values_are": "means over the cells", "cells_without_a_result": 0, "barrier_standard_error_eV": 0.07, "barrier_standard_error_is": "from the 0.14 eV by which such a contact's cells usually scatter", "chemical_potentials_against_the_elements_eV": {"In": -0.38, "P": -0.38, "Pd": -0.51, "Si": -0.51}, "cells": [{"contact_face": "(100)", "contact_strains_percent": [1.1, -2.2], "area_angstrom2": 104.6, "formula": "In55P48Pd53Si40", "electron_barrier_eV": 0.39, "hole_barrier_eV": 0.94, "interface_energy_J_per_m2": 0.65, "k_mesh": [4, 2, 1], "largest_force_eV_per_angstrom": 0.067, "relaxation_settled": true, "thickest_mixed_layer_angstrom": 0.3, "contact_atoms": 93, "contact_atoms_over_3.6_angstrom_from_the_semiconductors": 64, "structure_from_the_learned_potential": {"lattice_angstrom": [[4.174, 8.349, 0.0], [-8.349, 8.349, 0.0], [-1.455, -1.355, 38.94]], "species": ["Pd", "Pd", "Pd", "Pd", "Pd", "Pd", "Pd", "Pd", "Pd", "Pd", "Si", "Si", "Si", "Si", "Si", "Si", "Si", "Si", "Si", "Si", "Pd", "Pd", "Pd", "Pd", "Pd", "Pd", "Pd", "Pd", "Pd", "Pd", "Pd", "Pd", "In", "In", "In", "In", "In", "In", "P", "P", "P", "P", "P", "P", "In", "In", "In", "In", "In", "In", "P", "P", "P", "P", "P", "P", "In", "In", "In", "In", "In", "In", "P", "P", "P", "P", "P", "P", "In", "In", "In", "In", "In", "In", "P", "P", "P", "P", "P", "P", "In", "In", "In", "In", "In", "In", "P", "P", "P", "P", "P", "P", "In", "In", "In", "In", "In", "In", "P", "P", "P", "P", "P", "P", "In", "In", "In", "In", "In", "In", "P", "P", "P", "P", "P", "P", "In", "In", "In", "In", "In", "In", "P", "P", "P", "P", "P", "P", "In", "In", "In", "In", "In", "In", "Pd", "In", "Pd", "Pd", "Pd", "Pd", "Pd", "Pd", "Pd", "Pd", "Pd", "Pd", "Si", "Si", "Si", "Si", "Si", "Si", "Si", "Si", "Si", "Si", "Pd", "Pd", "Pd", "Pd", "Pd", "Pd", "Pd", "Pd", "Pd", "Pd", "Si", "Si", "Si", "Si", "Si", "Si", "Si", "Si", "Si", "Si", "Pd", "Pd", "Pd", "Pd", "Pd", "Pd", "Pd", "Pd", "Pd", "Pd", "Si", "Si", "Si", "Si", "Si", "Si", "Si", "Si", "Si", "Si"], "cartesian_positions_angstrom": [[-2.72, 7.461, -18.225], [-4.38, 14.11, -18.162], [-1.852, 4.079, -18.161], [-3.549, 10.789, -18.153], [-1.729, 13.056, -18.145], [3.118, 9.139, -18.13], [-0.075, 6.388, -18.144], [-0.904, 9.748, -18.133], [-6.754, 8.047, -18.096], [0.804, 3.053, -18.086], [-4.579, 8.712, -17.096], [-3.646, 5.381, -17.096], [2.106, 7.088, -17.082], [1.323, 10.443, -17.014], [-5.32, 12.069, -16.986], [-0.285, 4.545, -16.276], [-1.297, 8.009, -16.264], [-2.887, 14.54, -16.199], [0.384, 1.26, -16.162], [-2.158, 11.246, -16.125], [-3.454, 7.258, -15.557], [-5.187, 13.997, -15.51], [-4.288, 10.395, -15.455], [-2.455, 3.969, -15.442], [-1.06, 13.2, -15.44], [2.357, 8.869, -15.427], [0.415, 6.638, -15.392], [-0.323, 9.986, -15.368], [-6.222, 8.274, -15.322], [1.437, 3.25, -15.264], [-2.864, 14.36, -13.761], [-2.261, 11.233, -13.63], [4.069, 8.348, -13.404], [-4.82, 12.378, -13.399], [-0.565, 4.119, -13.398], [0.617, 8.408, -13.294], [-4.496, 8.298, -13.268], [-3.922, 4.213, -13.194], [-0.035, 6.254, -11.96], [-0.001, 2.09, -11.876], [-4.11, 10.411, -11.863], [-0.009, 10.412, -11.809], [-4.24, 14.544, -11.82], [-4.171, 6.281, -11.713], [1.982, 6.219, -10.372], [-6.27, 10.453, -10.372], [-2.037, 6.331, -10.333], [-2.052, 2.084, -10.321], [-2.144, 14.569, -10.322], [-2.069, 10.432, -10.291], [2.074, 8.316, -8.88], [-6.276, 8.353, -8.893], [-2.059, 4.199, -8.881], [-6.26, 12.513, -8.861], [-2.083, 12.511, -8.827], [-2.078, 8.362, -8.812], [-0.008, -0.008, -7.402], [-0.001, 4.164, -7.374], [0.017, 8.355, -7.357], [0.032, 12.534, -7.39], [-4.201, 8.347, -7.388], [-4.178, 12.52, -7.369], [-0.002, 2.072, -5.911], [0.004, 6.255, -5.904], [0.008, 10.449, -5.904], [-4.175, 6.264, -5.908], [-4.179, 10.429, -5.905], [-4.174, 14.613, -5.91], [-6.262, 6.262, -4.428], [-6.262, 10.436, -4.428], [2.087, 6.262, -4.428], [-2.087, 2.087, -4.428], [-2.087, 6.262, -4.428], [-2.087, 10.436, -4.428], [-6.262, 8.349, -2.952], [2.087, 4.174, -2.952], [2.087, 8.349, -2.952], [-2.087, 4.174, -2.952], [-2.087, 8.349, -2.952], [-2.087, 12.524, -2.952], [0.0, 12.524, -1.476], [-4.174, 8.349, -1.476], [-4.174, 12.524, -1.476], [0.0, 0.0, -1.476], [0.0, 4.174, -1.476], [0.0, 8.349, -1.476], [-4.174, 6.262, 0.0], [-4.174, 10.436, 0.0], [-4.174, 14.611, 0.0], [0.0, 2.087, 0.0], [0.0, 6.262, 0.0], [0.0, 10.436, 0.0], [-2.087, 2.087, 1.476], [-2.087, 6.262, 1.476], [-2.087, 10.436, 1.476], [-2.087, 14.611, 1.476], [-6.262, 10.436, 1.476], [2.087, 6.262, 1.476], [-2.087, 4.174, 2.952], [-2.087, 8.349, 2.952], [-2.087, 12.524, 2.952], [-6.262, 8.349, 2.952], [2.087, 4.174, 2.952], [2.087, 8.349, 2.952], [0.0, 0.0, 4.428], [0.0, 4.174, 4.428], [0.0, 8.349, 4.428], [-4.174, 4.174, 4.428], [-4.174, 8.349, 4.428], [-4.174, 12.524, 4.428], [0.052, 2.091, 5.936], [-0.008, 6.269, 5.93], [0.024, 10.416, 5.932], [-4.132, 6.269, 5.894], [-4.171, 10.438, 5.875], [-4.278, 14.607, 5.873], [-2.138, 14.617, 7.201], [-6.182, 10.488, 7.437], [2.041, 6.232, 7.462], [-2.039, 2.078, 7.407], [-2.068, 6.266, 7.441], [-2.111, 10.387, 7.355], [-2.009, 12.562, 8.683], [-6.387, 8.3, 8.73], [-2.026, 4.163, 8.913], [-6.13, 12.552, 9.03], [2.058, 8.321, 8.991], [-2.246, 8.379, 9.008], [-4.589, 7.418, 10.287], [-4.203, 4.188, 10.316], [-0.058, 8.812, 10.372], [0.044, 3.796, 10.398], [-3.817, 13.057, 10.432], [0.096, 0.295, 10.494], [2.595, 6.484, 10.693], [-3.38, 10.046, 11.05], [-5.633, 9.18, 12.396], [0.218, 10.807, 12.412], [1.892, 4.249, 12.445], [-3.304, 15.099, 12.442], [-4.662, 5.852, 12.447], [-0.023, 2.046, 12.527], [0.985, 7.624, 12.575], [-2.497, 12.026, 12.596], [-0.796, 5.242, 12.636], [-1.642, 8.549, 12.637], [2.821, 6.302, 13.223], [-2.957, 4.455, 13.336], [2.035, 9.59, 13.328], [-3.852, 7.922, 13.356], [-4.747, 11.261, 13.375], [-7.305, 8.695, 14.024], [-1.416, 10.434, 14.149], [-2.192, 13.795, 14.183], [0.301, 3.778, 14.198], [-0.583, 7.062, 14.259], [0.817, 11.065, 15.204], [-5.049, 9.412, 15.197], [-4.187, 6.104, 15.207], [-5.854, 12.8, 15.218], [-4.052, 15.059, 15.212], [-0.68, 1.689, 15.244], [1.664, 7.76, 15.269], [-3.219, 11.7, 15.279], [-1.556, 5.008, 15.311], [-2.391, 8.397, 15.311], [-0.98, 12.392, 16.177], [-6.02, 7.387, 16.161], [-6.816, 10.735, 16.18], [0.681, 5.72, 16.203], [-0.158, 9.042, 16.198], [-3.511, 9.889, 17.035], [-4.324, 13.233, 17.034], [3.203, 8.226, 17.05], [-1.822, 3.191, 17.039], [-2.66, 6.551, 17.047], [0.143, 10.866, 18.01], [-4.884, 5.864, 17.983], [-5.716, 9.2, 18.002], [1.806, 4.201, 18.014], [0.972, 7.539, 18.038], [-2.507, 11.93, 18.026], [-3.345, 15.272, 18.03], [0.006, 1.928, 18.032], [-0.839, 5.258, 18.045], [-1.676, 8.606, 18.047], [-3.065, 4.569, 18.989], [-3.897, 7.923, 18.994], [-4.734, 11.247, 19.005], [2.789, 6.248, 19.024], [1.978, 9.582, 19.017], [-1.372, 10.418, 19.861], [-2.23, 13.745, 19.845], [-7.231, 8.738, 19.853], [0.292, 3.739, 19.867], [-0.564, 7.088, 19.87]]}, "structure_relaxed_in_r2scan": {"lattice_angstrom": [[4.174, 8.349, 0.0], [-8.349, 8.349, 0.0], [-1.458, -1.374, 38.943]], "species": ["Pd", "Pd", "Pd", "Pd", "Pd", "Pd", "Pd", "Pd", "Pd", "Pd", "Si", "Si", "Si", "Si", "Si", "Si", "Si", "Si", "Si", "Si", "Pd", "Pd", "Pd", "Pd", "Pd", "Pd", "Pd", "Pd", "Pd", "Pd", "Pd", "Pd", "In", "In", "In", "In", "In", "In", "P", "P", "P", "P", "P", "P", "In", "In", "In", "In", "In", "In", "P", "P", "P", "P", "P", "P", "In", "In", "In", "In", "In", "In", "P", "P", "P", "P", "P", "P", "In", "In", "In", "In", "In", "In", "P", "P", "P", "P", "P", "P", "In", "In", "In", "In", "In", "In", "P", "P", "P", "P", "P", "P", "In", "In", "In", "In", "In", "In", "P", "P", "P", "P", "P", "P", "In", "In", "In", "In", "In", "In", "P", "P", "P", "P", "P", "P", "In", "In", "In", "In", "In", "In", "P", "P", "P", "P", "P", "P", "In", "In", "In", "In", "In", "In", "Pd", "In", "Pd", "Pd", "Pd", "Pd", "Pd", "Pd", "Pd", "Pd", "Pd", "Pd", "Si", "Si", "Si", "Si", "Si", "Si", "Si", "Si", "Si", "Si", "Pd", "Pd", "Pd", "Pd", "Pd", "Pd", "Pd", "Pd", "Pd", "Pd", "Si", "Si", "Si", "Si", "Si", "Si", "Si", "Si", "Si", "Si", "Pd", "Pd", "Pd", "Pd", "Pd", "Pd", "Pd", "Pd", "Pd", "Pd", "Si", "Si", "Si", "Si", "Si", "Si", "Si", "Si", "Si", "Si"], "cartesian_positions_angstrom": [[-2.73, 7.455, -18.201], [-4.39, 14.113, -18.148], [-1.863, 4.092, -18.154], [-3.568, 10.769, -18.139], [-1.733, 13.062, -18.135], [3.115, 9.148, -18.119], [-0.063, 6.419, -18.118], [-0.898, 9.748, -18.114], [-6.753, 8.057, -18.079], [0.806, 3.074, -18.063], [-4.568, 8.701, -17.09], [-3.665, 5.38, -17.078], [2.13, 7.088, -17.061], [1.325, 10.452, -16.998], [-5.318, 12.06, -16.991], [-0.299, 4.548, -16.285], [-1.283, 7.974, -16.253], [-2.866, 14.539, -16.229], [0.402, 1.256, -16.173], [-2.153, 11.197, -16.139], [-3.439, 7.258, -15.532], [-5.133, 13.967, -15.505], [-4.273, 10.404, -15.437], [-2.459, 3.987, -15.439], [-1.101, 13.159, -15.443], [2.367, 8.888, -15.422], [0.444, 6.615, -15.388], [-0.329, 9.956, -15.375], [-6.21, 8.256, -15.342], [1.439, 3.263, -15.269], [-2.859, 14.413, -13.765], [-2.223, 11.134, -13.598], [4.077, 8.362, -13.405], [-4.782, 12.378, -13.375], [-0.557, 4.147, -13.41], [0.645, 8.41, -13.295], [-4.523, 8.33, -13.27], [-3.908, 4.235, -13.206], [-0.031, 6.271, -11.958], [0.004, 2.103, -11.883], [-4.113, 10.411, -11.849], [-0.038, 10.42, -11.831], [-4.258, 14.533, -11.82], [-4.185, 6.3, -11.734], [1.977, 6.219, -10.371], [-6.28, 10.46, -10.368], [-2.044, 6.344, -10.348], [-2.058, 2.093, -10.346], [-2.156, 14.562, -10.337], [-2.072, 10.431, -10.281], [2.066, 8.328, -8.893], [-6.283, 8.348, -8.903], [-2.068, 4.207, -8.897], [-6.262, 12.517, -8.853], [-2.085, 12.515, -8.826], [-2.084, 8.361, -8.808], [-0.014, -0.004, -7.411], [-0.007, 4.164, -7.383], [0.018, 8.357, -7.362], [0.031, 12.535, -7.394], [-4.21, 8.343, -7.392], [-4.18, 12.522, -7.368], [-0.004, 2.074, -5.912], [0.001, 6.256, -5.905], [0.007, 10.451, -5.904], [-4.176, 6.264, -5.906], [-4.18, 10.428, -5.906], [-4.175, 14.618, -5.909], [-6.262, 6.262, -4.428], [-6.262, 10.436, -4.428], [2.087, 6.262, -4.428], [-2.087, 2.087, -4.428], [-2.087, 6.262, -4.428], [-2.087, 10.436, -4.428], [-6.262, 8.349, -2.952], [2.087, 4.174, -2.952], [2.087, 8.349, -2.952], [-2.087, 4.174, -2.952], [-2.087, 8.349, -2.952], [-2.087, 12.524, -2.952], [0.0, 12.524, -1.476], [-4.174, 8.349, -1.476], [-4.174, 12.524, -1.476], [0.0, 0.0, -1.476], [0.0, 4.174, -1.476], [0.0, 8.349, -1.476], [-4.174, 6.262, 0.0], [-4.174, 10.436, 0.0], [-4.174, 14.611, 0.0], [0.0, 2.087, 0.0], [0.0, 6.262, 0.0], [0.0, 10.436, 0.0], [-2.087, 2.087, 1.476], [-2.087, 6.262, 1.476], [-2.087, 10.436, 1.476], [-2.087, 14.611, 1.476], [-6.262, 10.436, 1.476], [2.087, 6.262, 1.476], [-2.087, 4.174, 2.952], [-2.087, 8.349, 2.952], [-2.087, 12.524, 2.952], [-6.262, 8.349, 2.952], [2.087, 4.174, 2.952], [2.087, 8.349, 2.952], [0.0, 0.0, 4.428], [0.0, 4.174, 4.428], [0.0, 8.349, 4.428], [-4.174, 4.174, 4.428], [-4.174, 8.349, 4.428], [-4.174, 12.524, 4.428], [0.055, 2.095, 5.94], [-0.01, 6.272, 5.919], [0.033, 10.422, 5.928], [-4.115, 6.279, 5.886], [-4.158, 10.442, 5.874], [-4.276, 14.608, 5.862], [-2.126, 14.649, 7.178], [-6.169, 10.496, 7.43], [2.041, 6.25, 7.446], [-2.04, 2.078, 7.422], [-2.061, 6.283, 7.447], [-2.096, 10.419, 7.357], [-1.963, 12.605, 8.656], [-6.398, 8.314, 8.712], [-1.994, 4.182, 8.912], [-6.092, 12.567, 9.018], [2.06, 8.318, 8.998], [-2.244, 8.419, 9.0], [-4.646, 7.421, 10.333], [-4.154, 4.23, 10.312], [-0.067, 8.805, 10.372], [0.091, 3.804, 10.394], [-3.757, 13.035, 10.418], [0.092, 0.242, 10.514], [2.58, 6.381, 10.721], [-3.402, 10.038, 11.041], [-5.631, 9.15, 12.436], [0.195, 10.829, 12.414], [1.887, 4.258, 12.478], [-3.318, 15.066, 12.449], [-4.674, 5.822, 12.479], [-0.026, 2.047, 12.51], [0.99, 7.661, 12.574], [-2.549, 11.999, 12.621], [-0.784, 5.243, 12.634], [-1.659, 8.56, 12.641], [2.813, 6.316, 13.221], [-2.952, 4.47, 13.34], [2.032, 9.64, 13.308], [-3.866, 7.884, 13.38], [-4.772, 11.236, 13.422], [-7.32, 8.682, 14.033], [-1.428, 10.43, 14.156], [-2.205, 13.779, 14.198], [0.297, 3.763, 14.202], [-0.596, 7.067, 14.235], [0.801, 11.053, 15.183], [-5.067, 9.377, 15.198], [-4.19, 6.07, 15.208], [-5.86, 12.774, 15.203], [-4.06, 15.05, 15.207], [-0.676, 1.683, 15.232], [1.646, 7.757, 15.251], [-3.227, 11.68, 15.292], [-1.536, 5.002, 15.3], [-2.394, 8.386, 15.308], [-0.992, 12.37, 16.213], [-6.027, 7.35, 16.187], [-6.81, 10.714, 16.212], [0.698, 5.706, 16.224], [-0.161, 9.03, 16.216], [-3.517, 9.866, 17.043], [-4.334, 13.218, 17.035], [3.211, 8.212, 17.04], [-1.823, 3.181, 17.033], [-2.66, 6.522, 17.046], [0.128, 10.861, 17.998], [-4.896, 5.861, 17.987], [-5.729, 9.183, 18.005], [1.797, 4.197, 18.013], [0.975, 7.534, 18.029], [-2.517, 11.925, 18.056], [-3.35, 15.249, 18.053], [0.004, 1.918, 18.049], [-0.835, 5.244, 18.052], [-1.673, 8.574, 18.064], [-3.072, 4.569, 19.0], [-3.901, 7.914, 19.003], [-4.748, 11.231, 19.012], [2.776, 6.236, 19.038], [1.966, 9.582, 19.022], [-1.385, 10.404, 19.843], [-2.239, 13.734, 19.842], [-7.249, 8.728, 19.841], [0.278, 3.748, 19.856], [-0.558, 7.091, 19.856]]}}, {"contact_face": "(100)", "contact_strains_percent": [2.6, -3.7], "area_angstrom2": 104.6, "formula": "In56P48Pd51Si40", "electron_barrier_eV": 0.4, "hole_barrier_eV": 0.94, "interface_energy_J_per_m2": 0.66, "rough_electron_barriers_at_the_semiconductors_upper_and_lower_faces_from_the_field_in_its_middle_eV": [0.32, 0.47], "depth_of_the_deepest_atom_whose_bonding_differs_from_the_bulks_angstrom": 4.4, "k_mesh": [4, 2, 1], "largest_force_eV_per_angstrom": 0.096, "relaxation_settled": true, "thickest_mixed_layer_angstrom": 0.8, "contact_atoms": 91, "contact_atoms_over_3.6_angstrom_from_the_semiconductors": 60, "structure_from_the_learned_potential": {"lattice_angstrom": [[4.174, 4.174, 0.0], [-12.523, 12.523, 0.0], [5.065, -5.841, 38.899]], "species": ["Pd", "Pd", "Pd", "Pd", "Pd", "Pd", "Pd", "Pd", "Pd", "Pd", "Si", "Si", "Si", "Si", "Si", "Si", "Si", "Si", "Si", "Si", "Pd", "Pd", "Pd", "Pd", "Pd", "Pd", "Pd", "Pd", "Pd", "Pd", "In", "In", "In", "In", "In", "In", "In", "P", "P", "P", "P", "P", "P", "In", "In", "In", "In", "In", "In", "P", "P", "P", "P", "P", "P", "In", "In", "In", "In", "In", "In", "P", "P", "P", "P", "P", "P", "In", "In", "In", "In", "In", "In", "P", "P", "P", "P", "P", "P", "In", "In", "In", "In", "In", "In", "P", "P", "P", "P", "P", "P", "In", "In", "In", "In", "In", "In", "P", "P", "P", "P", "P", "P", "In", "In", "In", "In", "In", "In", "P", "P", "P", "P", "P", "P", "In", "In", "In", "In", "In", "In", "P", "P", "P", "P", "P", "P", "Pd", "In", "In", "In", "In", "In", "In", "In", "Pd", "Pd", "Pd", "Pd", "Pd", "Pd", "Pd", "Pd", "Pd", "Pd", "Si", "Si", "Si", "Si", "Si", "Si", "Si", "Si", "Si", "Si", "Pd", "Pd", "Pd", "Pd", "Pd", "Pd", "Pd", "Pd", "Pd", "Pd", "Si", "Si", "Si", "Si", "Si", "Si", "Si", "Si", "Si", "Si", "Pd", "Pd", "Pd", "Pd", "Pd", "Pd", "Pd", "Pd", "Pd", "Pd", "Si", "Si", "Si", "Si", "Si", "Si", "Si", "Si", "Si", "Si"], "cartesian_positions_angstrom": [[-4.634, 11.825, -18.238], [-0.986, 2.954, -18.179], [-7.202, 14.376, -18.214], [0.361, 6.818, -18.177], [-8.516, 10.496, -18.184], [-2.109, 9.283, -18.114], [2.867, 4.284, -18.144], [-5.968, 7.986, -18.118], [-3.458, 5.469, -18.105], [-10.992, 13.023, -18.1], [-6.891, 12.136, -17.208], [0.612, 4.564, -17.11], [-4.305, 9.616, -17.052], [-1.808, 7.052, -16.991], [-9.393, 14.669, -16.94], [-10.234, 11.244, -16.323], [-7.709, 8.798, -16.315], [-5.177, 6.225, -16.231], [-2.792, 3.733, -16.229], [-0.163, 1.162, -16.222], [-5.234, 11.346, -15.583], [-0.623, 3.346, -15.454], [-7.603, 13.786, -15.516], [-0.098, 6.182, -15.447], [-8.074, 10.977, -15.429], [2.245, 3.92, -15.404], [-5.525, 8.421, -15.38], [-2.58, 8.775, -15.359], [-3.03, 5.881, -15.285], [-10.505, 13.322, -15.279], [-5.449, 13.334, -13.831], [-3.076, 11.156, -13.914], [-0.443, 8.306, -13.589], [0.01, 0.067, -13.438], [0.598, 4.252, -13.24], [-8.749, 12.734, -13.245], [-4.05, 8.068, -13.181], [0.043, 6.338, -11.887], [-8.512, 10.529, -11.924], [0.018, 2.141, -11.862], [-4.163, 5.994, -11.789], [-8.39, 14.774, -11.765], [-4.08, 10.239, -11.748], [-6.318, 10.43, -10.48], [-2.021, 6.167, -10.366], [-2.059, 2.178, -10.364], [2.039, 2.143, -10.297], [-10.489, 10.493, -10.288], [-6.209, 6.169, -10.244], [-6.288, 12.498, -8.925], [-6.268, 8.362, -8.926], [2.078, 4.25, -8.862], [-2.077, 8.244, -8.827], [-2.059, 4.172, -8.798], [-10.44, 12.572, -8.82], [-4.187, 12.511, -7.433], [-8.339, 12.52, -7.376], [0.004, 8.339, -7.357], [-4.194, 8.349, -7.398], [4.155, 4.195, -7.374], [0.029, 4.191, -7.352], [-8.35, 10.414, -5.925], [-8.345, 14.615, -5.912], [-4.184, 6.267, -5.906], [-4.175, 10.439, -5.924], [0.005, 2.095, -5.891], [0.005, 6.265, -5.877], [-6.262, 6.262, -4.428], [-6.262, 10.436, -4.428], [2.087, 6.262, -4.428], [-2.087, 6.262, -4.428], [-6.262, 14.611, -4.428], [-10.436, 14.611, -4.428], [-6.262, 8.349, -2.952], [-6.262, 12.524, -2.952], [-2.087, 4.174, -2.952], [-2.087, 8.349, -2.952], [-10.436, 12.524, -2.952], [2.087, 4.174, -2.952], [0.0, 8.349, -1.476], [-4.174, 8.349, -1.476], [4.174, 4.174, -1.476], [0.0, 4.174, -1.476], [-4.174, 12.524, -1.476], [-8.349, 12.524, -1.476], [-4.174, 6.262, 0.0], [-4.174, 10.436, 0.0], [0.0, 2.087, 0.0], [0.0, 6.262, 0.0], [-8.349, 10.436, 0.0], [-8.349, 14.611, 0.0], [2.087, 6.262, 1.476], [-2.087, 6.262, 1.476], [-6.262, 14.611, 1.476], [-10.436, 14.611, 1.476], [-2.087, 10.436, 1.476], [-6.262, 10.436, 1.476], [-2.087, 4.174, 2.952], [-2.087, 8.349, 2.952], [-10.436, 12.524, 2.952], [2.087, 4.174, 2.952], [-6.262, 8.349, 2.952], [-6.262, 12.524, 2.952], [4.174, 4.174, 4.428], [0.0, 4.174, 4.428], [-4.174, 12.524, 4.428], [-8.349, 12.524, 4.428], [0.0, 8.349, 4.428], [-4.174, 8.349, 4.428], [0.082, 2.092, 5.906], [-0.006, 6.272, 5.942], [-8.417, 10.439, 5.904], [-8.351, 14.598, 5.875], [-4.16, 6.267, 5.935], [-4.217, 10.425, 5.892], [-6.338, 14.575, 7.42], [-10.348, 14.539, 7.433], [-2.125, 10.468, 7.336], [-6.33, 10.471, 7.353], [2.146, 6.235, 7.318], [-2.09, 6.319, 7.425], [2.368, 4.17, 8.835], [-6.41, 8.367, 8.811], [-6.309, 12.499, 8.915], [-1.875, 4.128, 8.879], [-10.505, 12.469, 8.945], [-2.154, 8.492, 9.047], [-2.216, 6.306, 10.166], [0.319, 3.958, 10.252], [-8.421, 11.918, 10.304], [-4.386, 8.871, 10.283], [-4.233, 12.523, 10.491], [0.055, 0.394, 10.654], [-4.873, 5.591, 10.781], [-2.77, 2.953, 10.957], [-4.969, 10.531, 12.341], [2.509, 2.995, 12.361], [-2.536, 7.995, 12.419], [-0.396, 2.525, 12.425], [-0.095, 5.492, 12.418], [-8.059, 10.269, 12.466], [-7.486, 13.138, 12.509], [-10.324, 12.597, 12.517], [-5.427, 7.641, 12.538], [-2.939, 5.156, 12.607], [-5.31, 12.7, 13.301], [-7.872, 15.298, 13.303], [2.123, 5.14, 13.304], [-2.849, 10.202, 13.306], [-0.391, 7.687, 13.361], [-6.285, 9.398, 14.019], [1.33, 1.784, 14.07], [-1.225, 4.258, 14.128], [-8.703, 11.907, 14.176], [-3.77, 6.871, 14.18], [-4.633, 10.982, 15.143], [0.399, 5.938, 15.151], [2.913, 3.429, 15.182], [-2.131, 8.495, 15.174], [-0.9, 2.072, 15.18], [-8.432, 9.653, 15.206], [-7.098, 13.5, 15.238], [-5.992, 7.175, 15.231], [-10.965, 12.145, 15.25], [-3.45, 4.626, 15.251], [-1.803, 6.26, 16.147], [-4.351, 8.778, 16.132], [-6.815, 11.282, 16.158], [-9.324, 13.76, 16.154], [0.698, 3.729, 16.134], [-2.63, 2.9, 16.959], [-5.166, 5.439, 16.988], [-7.68, 7.938, 16.985], [-10.146, 10.442, 17.028], [-0.144, 0.393, 17.008], [-0.078, 5.452, 17.925], [-2.62, 7.986, 17.941], [-5.109, 10.477, 17.961], [-7.619, 12.984, 17.981], [2.415, 2.953, 17.99], [-2.931, 5.136, 17.973], [-5.45, 7.654, 17.99], [-7.936, 10.153, 17.976], [-10.444, 12.659, 18.007], [-0.417, 2.618, 17.982], [-0.399, 7.684, 18.925], [-2.891, 10.222, 18.958], [-5.386, 12.694, 18.933], [-7.886, 15.211, 18.976], [2.148, 5.17, 18.972], [-1.209, 4.344, 19.779], [-3.732, 6.871, 19.786], [-6.23, 9.365, 19.8], [-8.72, 11.86, 19.82], [1.3, 1.844, 19.838]]}, "structure_relaxed_in_r2scan": {"lattice_angstrom": [[4.174, 4.174, 0.0], [-12.523, 12.523, 0.0], [5.082, -5.785, 38.931]], "species": ["Pd", "Pd", "Pd", "Pd", "Pd", "Pd", "Pd", "Pd", "Pd", "Pd", "Si", "Si", "Si", "Si", "Si", "Si", "Si", "Si", "Si", "Si", "Pd", "Pd", "Pd", "Pd", "Pd", "Pd", "Pd", "Pd", "Pd", "Pd", "In", "In", "In", "In", "In", "In", "In", "P", "P", "P", "P", "P", "P", "In", "In", "In", "In", "In", "In", "P", "P", "P", "P", "P", "P", "In", "In", "In", "In", "In", "In", "P", "P", "P", "P", "P", "P", "In", "In", "In", "In", "In", "In", "P", "P", "P", "P", "P", "P", "In", "In", "In", "In", "In", "In", "P", "P", "P", "P", "P", "P", "In", "In", "In", "In", "In", "In", "P", "P", "P", "P", "P", "P", "In", "In", "In", "In", "In", "In", "P", "P", "P", "P", "P", "P", "In", "In", "In", "In", "In", "In", "P", "P", "P", "P", "P", "P", "Pd", "In", "In", "In", "In", "In", "In", "In", "Pd", "Pd", "Pd", "Pd", "Pd", "Pd", "Pd", "Pd", "Pd", "Pd", "Si", "Si", "Si", "Si", "Si", "Si", "Si", "Si", "Si", "Si", "Pd", "Pd", "Pd", "Pd", "Pd", "Pd", "Pd", "Pd", "Pd", "Pd", "Si", "Si", "Si", "Si", "Si", "Si", "Si", "Si", "Si", "Si", "Pd", "Pd", "Pd", "Pd", "Pd", "Pd", "Pd", "Pd", "Pd", "Pd", "Si", "Si", "Si", "Si", "Si", "Si", "Si", "Si", "Si", "Si"], "cartesian_positions_angstrom": [[-4.665, 11.781, -18.226], [-0.996, 2.93, -18.153], [-7.221, 14.336, -18.177], [0.333, 6.786, -18.182], [-8.513, 10.464, -18.157], [-2.12, 9.221, -18.088], [2.848, 4.239, -18.132], [-5.973, 7.952, -18.118], [-3.447, 5.436, -18.097], [-10.983, 12.982, -18.08], [-6.888, 12.113, -17.191], [0.6, 4.536, -17.129], [-4.305, 9.594, -17.059], [-1.802, 7.041, -16.963], [-9.38, 14.656, -16.902], [-10.244, 11.199, -16.259], [-7.723, 8.75, -16.308], [-5.168, 6.193, -16.224], [-2.766, 3.702, -16.257], [-0.175, 1.148, -16.237], [-5.2, 11.311, -15.558], [-0.605, 3.335, -15.449], [-7.613, 13.725, -15.48], [-0.051, 6.163, -15.455], [-8.031, 10.934, -15.418], [2.246, 3.941, -15.405], [-5.524, 8.4, -15.413], [-2.582, 8.766, -15.333], [-3.003, 5.839, -15.305], [-10.53, 13.318, -15.304], [-5.444, 13.317, -13.834], [-3.02, 11.183, -13.881], [-0.455, 8.318, -13.586], [0.041, 0.111, -13.446], [0.611, 4.291, -13.241], [-8.854, 12.771, -13.236], [-4.115, 8.101, -13.157], [0.044, 6.362, -11.882], [-8.502, 10.545, -11.962], [0.015, 2.181, -11.854], [-4.148, 6.002, -11.781], [-8.38, 14.803, -11.776], [-4.075, 10.266, -11.74], [-6.322, 10.456, -10.493], [-2.019, 6.182, -10.369], [-2.053, 2.21, -10.363], [2.044, 2.17, -10.308], [-10.478, 10.502, -10.308], [-6.198, 6.188, -10.241], [-6.286, 12.514, -8.926], [-6.266, 8.385, -8.926], [2.082, 4.273, -8.866], [-2.076, 8.257, -8.828], [-2.062, 4.195, -8.788], [-10.434, 12.585, -8.84], [-4.185, 12.519, -7.438], [-8.34, 12.53, -7.386], [0.001, 8.345, -7.358], [-4.192, 8.359, -7.403], [4.166, 4.201, -7.387], [0.035, 4.195, -7.355], [-8.351, 10.425, -5.924], [-8.346, 14.623, -5.911], [-4.186, 6.276, -5.906], [-4.174, 10.448, -5.922], [0.006, 2.1, -5.892], [0.005, 6.27, -5.876], [-6.262, 6.262, -4.428], [-6.262, 10.436, -4.428], [2.087, 6.262, -4.428], [-2.087, 6.262, -4.428], [-6.262, 14.611, -4.428], [-10.436, 14.611, -4.428], [-6.262, 8.349, -2.952], [-6.262, 12.524, -2.952], [-2.087, 4.174, -2.952], [-2.087, 8.349, -2.952], [-10.436, 12.524, -2.952], [2.087, 4.174, -2.952], [0.0, 8.349, -1.476], [-4.174, 8.349, -1.476], [4.174, 4.174, -1.476], [0.0, 4.174, -1.476], [-4.174, 12.524, -1.476], [-8.349, 12.524, -1.476], [-4.174, 6.262, 0.0], [-4.174, 10.436, 0.0], [0.0, 2.087, 0.0], [0.0, 6.262, 0.0], [-8.349, 10.436, 0.0], [-8.349, 14.611, 0.0], [2.087, 6.262, 1.476], [-2.087, 6.262, 1.476], [-6.262, 14.611, 1.476], [-10.436, 14.611, 1.476], [-2.087, 10.436, 1.476], [-6.262, 10.436, 1.476], [-2.087, 4.174, 2.952], [-2.087, 8.349, 2.952], [-10.436, 12.524, 2.952], [2.087, 4.174, 2.952], [-6.262, 8.349, 2.952], [-6.262, 12.524, 2.952], [4.174, 4.174, 4.428], [0.0, 4.174, 4.428], [-4.174, 12.524, 4.428], [-8.349, 12.524, 4.428], [0.0, 8.349, 4.428], [-4.174, 8.349, 4.428], [0.075, 2.088, 5.899], [-0.025, 6.266, 5.938], [-8.426, 10.438, 5.909], [-8.361, 14.598, 5.867], [-4.165, 6.264, 5.925], [-4.226, 10.424, 5.896], [-6.356, 14.562, 7.417], [-10.361, 14.538, 7.428], [-2.126, 10.459, 7.329], [-6.337, 10.449, 7.373], [2.134, 6.21, 7.306], [-2.106, 6.313, 7.439], [2.357, 4.152, 8.827], [-6.408, 8.331, 8.835], [-6.336, 12.491, 8.904], [-1.9, 4.083, 8.867], [-10.516, 12.467, 8.93], [-2.144, 8.511, 9.06], [-2.247, 6.343, 10.16], [0.29, 4.01, 10.234], [-8.447, 11.896, 10.297], [-4.378, 8.944, 10.28], [-4.259, 12.527, 10.49], [0.055, 0.402, 10.636], [-4.881, 5.581, 10.8], [-2.801, 2.91, 10.936], [-4.972, 10.557, 12.352], [2.517, 2.996, 12.364], [-2.54, 7.989, 12.426], [-0.395, 2.514, 12.401], [-0.084, 5.489, 12.444], [-8.086, 10.27, 12.46], [-7.505, 13.124, 12.504], [-10.33, 12.578, 12.52], [-5.405, 7.656, 12.525], [-2.929, 5.132, 12.576], [-5.319, 12.713, 13.296], [-7.864, 15.282, 13.315], [2.133, 5.152, 13.292], [-2.831, 10.223, 13.265], [-0.385, 7.696, 13.349], [-6.289, 9.405, 13.986], [1.336, 1.788, 14.046], [-1.236, 4.251, 14.112], [-8.705, 11.908, 14.176], [-3.76, 6.867, 14.165], [-4.616, 10.981, 15.124], [0.404, 5.942, 15.149], [2.919, 3.431, 15.158], [-2.133, 8.509, 15.156], [-0.851, 2.083, 15.156], [-8.416, 9.669, 15.186], [-7.112, 13.51, 15.211], [-5.975, 7.209, 15.211], [-10.95, 12.175, 15.244], [-3.438, 4.652, 15.228], [-1.799, 6.295, 16.166], [-4.333, 8.792, 16.167], [-6.787, 11.296, 16.162], [-9.312, 13.781, 16.186], [0.723, 3.746, 16.169], [-2.627, 2.924, 16.951], [-5.144, 5.452, 16.983], [-7.662, 7.936, 16.975], [-10.131, 10.46, 16.989], [-0.128, 0.414, 17.017], [-0.071, 5.477, 17.929], [-2.611, 8.004, 17.955], [-5.094, 10.49, 17.975], [-7.582, 13.005, 17.97], [2.425, 2.968, 17.995], [-2.918, 5.142, 17.979], [-5.441, 7.664, 18.024], [-7.928, 10.159, 17.987], [-10.423, 12.65, 18.036], [-0.425, 2.643, 17.994], [-0.398, 7.705, 18.96], [-2.876, 10.228, 18.996], [-5.384, 12.684, 18.994], [-7.883, 15.224, 19.003], [2.148, 5.182, 19.002], [-1.211, 4.36, 19.777], [-3.72, 6.878, 19.79], [-6.226, 9.366, 19.818], [-8.702, 11.869, 19.821], [1.305, 1.846, 19.824]]}}, {"contact_face": "(010)", "contact_strains_percent": [5.8, -3.7], "area_angstrom2": 69.7, "formula": "In33P34Pd33Si29", "electron_barrier_eV": 0.57, "hole_barrier_eV": 0.76, "interface_energy_J_per_m2": 0.71, "rough_electron_barriers_at_the_semiconductors_upper_and_lower_faces_from_the_field_in_its_middle_eV": [0.77, 0.38], "k_mesh": [4, 4, 1], "largest_force_eV_per_angstrom": 0.119, "relaxation_settled": true, "thickest_mixed_layer_angstrom": 0.0, "contact_atoms": 62, "contact_atoms_over_3.6_angstrom_from_the_semiconductors": 40, "structure_from_the_learned_potential": {"lattice_angstrom": [[8.349, 0.0, 0.0], [0.0, 8.349, 0.0], [3.011, -1.008, 37.957]], "species": ["Pd", "Pd", "Si", "Pd", "Si", "Si", "Pd", "Si", "Pd", "Si", "Pd", "Pd", "Pd", "Si", "In", "P", "P", "P", "P", "In", "In", "In", "In", "P", "P", "P", "P", "In", "In", "In", "In", "P", "P", "P", "P", "In", "In", "In", "In", "P", "P", "P", "P", "In", "In", "In", "In", "P", "P", "P", "P", "In", "In", "In", "In", "P", "P", "P", "P", "In", "In", "In", "In", "P", "P", "P", "P", "In", "In", "In", "In", "P", "P", "P", "P", "In", "In", "In", "In", "P", "P", "Pd", "Pd", "Pd", "Pd", "Si", "Si", "Si", "Pd", "Si", "Si", "Pd", "Si", "Si", "Pd", "Pd", "Pd", "Si", "Si", "Si", "Si", "Pd", "Pd", "Pd", "Pd", "Si", "Si", "Pd", "Pd", "Si", "Si", "Pd", "Pd", "Si", "Si", "Si", "Si", "Pd", "Pd", "Pd", "Pd", "Si", "Si", "Pd", "Pd", "Si", "Si", "Pd", "Pd"], "cartesian_positions_angstrom": [[2.69, 4.542, -15.33], [0.954, 7.219, -15.273], [3.365, 6.856, -15.226], [5.309, 2.946, -15.221], [7.061, 6.299, -15.166], [7.717, 2.768, -15.05], [6.902, 0.45, -14.968], [2.863, 2.015, -15.004], [5.228, 7.07, -13.718], [4.863, 1.13, -13.619], [1.146, 3.088, -13.612], [7.087, 4.65, -13.548], [2.706, 0.054, -13.469], [0.177, 8.207, -13.088], [4.198, 4.436, -13.078], [8.045, 6.25, -11.969], [0.156, 1.81, -11.906], [3.911, 6.61, -11.746], [4.392, 2.261, -11.705], [1.78, 6.161, -10.402], [2.174, 1.897, -10.344], [6.079, 6.428, -10.325], [6.486, 2.162, -10.297], [2.072, 4.07, -8.936], [6.296, 4.28, -8.886], [2.068, 8.211, -8.829], [6.273, 0.097, -8.794], [4.171, 4.164, -7.441], [4.162, 8.337, -7.361], [0.017, 4.184, -7.39], [0.007, 8.359, -7.34], [4.179, 6.23, -5.918], [4.165, 2.096, -5.918], [0.009, 6.256, -5.898], [0.001, 2.109, -5.898], [6.262, 2.087, -4.428], [6.262, 6.262, -4.428], [2.087, 2.087, -4.428], [2.087, 6.262, -4.428], [6.262, 4.174, -2.952], [6.262, 0.0, -2.952], [2.087, 4.174, -2.952], [2.087, 0.0, -2.952], [0.0, 8.349, -1.476], [0.0, 4.174, -1.476], [4.174, 8.349, -1.476], [4.174, 4.174, -1.476], [0.0, 2.087, 0.0], [0.0, 6.262, 0.0], [4.174, 2.087, 0.0], [4.174, 6.262, 0.0], [2.087, 6.262, 1.476], [2.087, 2.087, 1.476], [6.262, 6.262, 1.476], [6.262, 2.087, 1.476], [2.087, 0.0, 2.952], [2.087, 4.174, 2.952], [6.262, 0.0, 2.952], [6.262, 4.174, 2.952], [4.174, 4.174, 4.428], [4.174, 8.349, 4.428], [0.0, 4.174, 4.428], [0.0, 0.0, 4.428], [4.167, 6.264, 5.928], [4.178, 2.084, 5.876], [0.011, 6.262, 5.872], [0.004, 2.086, 5.927], [6.224, 2.082, 7.386], [6.305, 6.259, 7.366], [2.132, 2.094, 7.386], [2.043, 6.288, 7.403], [6.24, 4.181, 8.839], [2.045, 4.183, 8.852], [6.254, 8.331, 8.854], [2.08, 0.026, 8.887], [4.138, 4.482, 10.312], [8.304, 3.742, 10.337], [4.171, 7.986, 10.37], [8.31, 0.327, 10.371], [8.34, 6.177, 11.425], [4.124, 2.108, 11.489], [5.901, 0.781, 12.292], [4.079, 6.217, 12.473], [8.343, 2.078, 12.479], [5.617, 3.641, 12.71], [1.777, 5.462, 12.733], [2.313, 1.778, 12.734], [6.516, 5.876, 12.775], [1.405, 7.846, 12.828], [7.789, 0.314, 14.073], [7.436, 3.779, 14.194], [1.539, 3.629, 14.254], [3.909, 4.47, 14.288], [3.294, 7.976, 14.273], [5.681, 7.54, 14.449], [4.077, 1.969, 14.436], [8.265, 6.158, 14.54], [6.49, 5.852, 16.096], [2.349, 1.747, 16.034], [5.929, 1.09, 15.98], [1.764, 5.299, 16.035], [5.719, 3.544, 16.014], [1.558, 7.777, 16.047], [4.054, 6.12, 16.125], [8.255, 1.958, 15.894], [3.236, 8.004, 17.743], [7.408, 3.803, 17.72], [4.104, 1.968, 17.728], [8.275, 6.153, 17.694], [3.827, 4.373, 17.753], [8.038, 0.269, 17.658], [5.692, 7.755, 17.735], [1.484, 3.537, 17.699], [6.569, 5.896, 19.419], [2.376, 1.692, 19.414], [5.942, 1.139, 19.41], [1.752, 5.29, 19.404], [5.693, 3.562, 19.458], [1.5, 7.713, 19.435], [4.09, 6.128, 19.395], [8.282, 1.946, 19.419], [3.199, 7.983, 21.151], [7.47, 3.788, 21.11], [4.066, 1.918, 21.116], [8.265, 6.153, 21.187], [3.861, 4.4, 21.136], [8.007, 0.221, 21.101], [5.68, 7.75, 21.054], [1.537, 3.554, 21.068]]}, "structure_relaxed_in_r2scan": {"lattice_angstrom": [[8.349, 0.0, 0.0], [0.0, 8.349, 0.0], [3.039, -0.996, 38.012]], "species": ["Pd", "Pd", "Si", "Pd", "Si", "Si", "Pd", "Si", "Pd", "Si", "Pd", "Pd", "Pd", "Si", "In", "P", "P", "P", "P", "In", "In", "In", "In", "P", "P", "P", "P", "In", "In", "In", "In", "P", "P", "P", "P", "In", "In", "In", "In", "P", "P", "P", "P", "In", "In", "In", "In", "P", "P", "P", "P", "In", "In", "In", "In", "P", "P", "P", "P", "In", "In", "In", "In", "P", "P", "P", "P", "In", "In", "In", "In", "P", "P", "P", "P", "In", "In", "In", "In", "P", "P", "Pd", "Pd", "Pd", "Pd", "Si", "Si", "Si", "Pd", "Si", "Si", "Pd", "Si", "Si", "Pd", "Pd", "Pd", "Si", "Si", "Si", "Si", "Pd", "Pd", "Pd", "Pd", "Si", "Si", "Pd", "Pd", "Si", "Si", "Pd", "Pd", "Si", "Si", "Si", "Si", "Pd", "Pd", "Pd", "Pd", "Si", "Si", "Pd", "Pd", "Si", "Si", "Pd", "Pd"], "cartesian_positions_angstrom": [[2.669, 4.524, -15.336], [0.895, 7.218, -15.315], [3.288, 6.855, -15.202], [5.311, 2.96, -15.252], [7.009, 6.288, -15.188], [7.708, 2.736, -15.11], [6.871, 0.456, -14.958], [2.941, 2.04, -15.117], [5.163, 7.086, -13.741], [4.844, 1.139, -13.605], [1.158, 2.926, -13.665], [7.173, 4.615, -13.59], [2.596, 0.187, -13.579], [0.138, 8.197, -13.103], [4.3, 4.438, -13.115], [8.058, 6.242, -11.966], [0.139, 1.807, -11.879], [3.956, 6.591, -11.743], [4.387, 2.263, -11.697], [1.793, 6.161, -10.438], [2.173, 1.914, -10.326], [6.112, 6.425, -10.313], [6.478, 2.173, -10.278], [2.079, 4.092, -8.935], [6.297, 4.284, -8.869], [2.075, 8.205, -8.848], [6.283, 0.099, -8.796], [4.173, 4.167, -7.431], [4.167, 8.335, -7.364], [0.027, 4.191, -7.383], [0.02, 8.358, -7.343], [4.177, 6.236, -5.914], [4.164, 2.094, -5.921], [0.01, 6.262, -5.895], [0.002, 2.108, -5.901], [6.262, 2.087, -4.428], [6.262, 6.262, -4.428], [2.087, 2.087, -4.428], [2.087, 6.262, -4.428], [6.262, 4.174, -2.952], [6.262, 0.0, -2.952], [2.087, 4.174, -2.952], [2.087, 0.0, -2.952], [0.0, 8.349, -1.476], [0.0, 4.174, -1.476], [4.174, 8.349, -1.476], [4.174, 4.174, -1.476], [0.0, 2.087, 0.0], [0.0, 6.262, 0.0], [4.174, 2.087, 0.0], [4.174, 6.262, 0.0], [2.087, 6.262, 1.476], [2.087, 2.087, 1.476], [6.262, 6.262, 1.476], [6.262, 2.087, 1.476], [2.087, 0.0, 2.952], [2.087, 4.174, 2.952], [6.262, 0.0, 2.952], [6.262, 4.174, 2.952], [4.174, 4.174, 4.428], [4.174, 8.349, 4.428], [0.0, 4.174, 4.428], [0.0, 0.0, 4.428], [4.157, 6.264, 5.925], [4.172, 2.085, 5.875], [0.012, 6.262, 5.864], [0.006, 2.086, 5.927], [6.22, 2.082, 7.376], [6.307, 6.257, 7.345], [2.135, 2.078, 7.397], [2.034, 6.285, 7.406], [6.229, 4.188, 8.828], [2.042, 4.178, 8.856], [6.249, 8.326, 8.829], [2.076, 0.01, 8.905], [4.135, 4.495, 10.306], [8.287, 3.729, 10.331], [4.19, 7.994, 10.374], [8.288, 0.333, 10.373], [8.342, 6.193, 11.416], [4.122, 2.106, 11.467], [5.886, 0.8, 12.335], [4.077, 6.202, 12.499], [8.335, 2.086, 12.493], [5.617, 3.652, 12.678], [1.769, 5.491, 12.74], [2.31, 1.799, 12.711], [6.52, 5.881, 12.756], [1.393, 7.868, 12.842], [7.791, 0.326, 14.091], [7.433, 3.778, 14.173], [1.546, 3.642, 14.249], [3.926, 4.444, 14.301], [3.324, 7.994, 14.248], [5.708, 7.517, 14.455], [4.066, 1.974, 14.434], [8.257, 6.132, 14.531], [6.49, 5.864, 16.116], [2.339, 1.76, 16.025], [5.901, 1.1, 15.969], [1.743, 5.296, 16.048], [5.73, 3.564, 16.01], [1.57, 7.794, 16.012], [4.037, 6.103, 16.112], [8.235, 1.953, 15.911], [3.229, 7.978, 17.733], [7.404, 3.793, 17.744], [4.104, 1.967, 17.748], [8.275, 6.142, 17.703], [3.845, 4.384, 17.778], [8.044, 0.249, 17.655], [5.692, 7.757, 17.749], [1.501, 3.532, 17.712], [6.566, 5.92, 19.441], [2.376, 1.675, 19.441], [5.943, 1.152, 19.41], [1.74, 5.283, 19.407], [5.703, 3.589, 19.511], [1.503, 7.707, 19.442], [4.073, 6.123, 19.449], [8.279, 1.936, 19.419], [3.182, 7.984, 21.17], [7.491, 3.762, 21.14], [4.072, 1.903, 21.157], [8.222, 6.145, 21.257], [3.87, 4.387, 21.174], [8.047, 0.226, 21.115], [5.709, 7.765, 21.059], [1.564, 3.554, 21.082]]}}, {"contact_face": "(001)", "contact_strains_percent": [5.8, 2.6], "area_angstrom2": 104.6, "formula": "In56P48Pd61Si50", "electron_barrier_eV": 0.42, "hole_barrier_eV": 0.91, "interface_energy_J_per_m2": 0.65, "depth_of_the_deepest_atom_whose_bonding_differs_from_the_bulks_angstrom": 4.4, "k_mesh": [4, 2, 1], "largest_force_eV_per_angstrom": 0.084, "relaxation_settled": true, "thickest_mixed_layer_angstrom": 0.8, "contact_atoms": 111, "contact_atoms_over_3.6_angstrom_from_the_semiconductors": 81, "structure_from_the_learned_potential": {"lattice_angstrom": [[4.174, 4.174, 0.0], [-12.523, 12.523, 0.0], [0.048, 0.037, 42.273]], "species": ["Pd", "Pd", "Pd", "Pd", "Pd", "Si", "Si", "Si", "Si", "Si", "Si", "Si", "Si", "Si", "Si", "Pd", "Pd", "Pd", "Pd", "Pd", "Pd", "Pd", "Pd", "Pd", "Pd", "In", "In", "In", "In", "Pd", "In", "In", "In", "P", "P", "P", "P", "P", "P", "In", "In", "In", "In", "In", "In", "P", "P", "P", "P", "P", "P", "In", "In", "In", "In", "In", "In", "P", "P", "P", "P", "P", "P", "In", "In", "In", "In", "In", "In", "P", "P", "P", "P", "P", "P", "In", "In", "In", "In", "In", "In", "P", "P", "P", "P", "P", "P", "In", "In", "In", "In", "In", "In", "P", "P", "P", "P", "P", "P", "In", "In", "In", "In", "In", "In", "P", "P", "P", "P", "P", "P", "In", "In", "In", "In", "In", "In", "P", "P", "P", "P", "P", "P", "In", "In", "In", "In", "In", "In", "In", "Pd", "Pd", "Pd", "Pd", "Pd", "Pd", "Pd", "Pd", "Pd", "Pd", "Si", "Si", "Si", "Si", "Si", "Si", "Si", "Si", "Si", "Si", "Pd", "Pd", "Pd", "Pd", "Pd", "Pd", "Pd", "Pd", "Pd", "Pd", "Si", "Si", "Si", "Si", "Si", "Si", "Si", "Si", "Si", "Si", "Pd", "Pd", "Pd", "Pd", "Pd", "Pd", "Pd", "Pd", "Pd", "Pd", "Si", "Si", "Si", "Si", "Si", "Si", "Si", "Si", "Si", "Si", "Pd", "Pd", "Pd", "Pd", "Pd", "Pd", "Pd", "Pd", "Pd", "Pd", "Si", "Si", "Si", "Si", "Si", "Si", "Si", "Si", "Si", "Si", "Pd", "Pd", "Pd", "Pd", "Pd"], "cartesian_positions_angstrom": [[-0.354, 2.318, -15.003], [-5.239, 7.362, -14.976], [-7.76, 9.746, -14.925], [-10.189, 12.259, -14.866], [-2.786, 4.886, -14.834], [2.199, 2.343, -14.344], [-0.237, 4.793, -14.28], [-7.655, 12.224, -14.231], [-5.228, 9.85, -14.209], [-2.714, 7.474, -14.149], [-2.337, 10.228, -13.365], [2.494, 5.165, -13.27], [-4.861, 12.584, -13.236], [-11.084, 11.337, -12.865], [-3.818, 4.008, -12.861], [0.816, 1.16, -12.774], [-6.52, 8.493, -12.672], [-1.455, 3.394, -12.629], [-4.173, 6.337, -12.548], [-8.734, 10.782, -12.46], [-9.213, 15.568, -12.361], [0.3, 5.909, -12.212], [-7.013, 13.272, -12.181], [-4.323, 10.565, -12.105], [-1.86, 8.242, -12.016], [0.846, 3.339, -11.126], [-9.536, 13.248, -11.109], [-2.092, 5.924, -10.701], [-6.662, 10.394, -10.597], [-4.288, 8.366, -10.389], [-6.246, 6.384, -10.397], [-2.114, 2.286, -10.191], [-9.959, 10.261, -10.04], [-2.086, 8.274, -9.1], [2.03, 4.229, -8.952], [-6.302, 8.437, -8.862], [-6.243, 12.3, -8.834], [-10.347, 12.441, -8.811], [-2.135, 4.322, -8.728], [-4.174, 12.424, -7.323], [-8.299, 12.501, -7.317], [-0.122, 8.401, -7.402], [-4.131, 8.338, -7.454], [4.162, 4.162, -7.461], [0.016, 4.248, -7.345], [-8.344, 10.385, -5.894], [-8.342, 14.628, -5.919], [-4.19, 6.292, -5.919], [-4.158, 10.354, -5.885], [-0.002, 2.088, -5.953], [-0.007, 6.326, -5.892], [-6.262, 6.262, -4.428], [-6.262, 10.436, -4.428], [2.087, 6.262, -4.428], [-2.087, 6.262, -4.428], [-6.262, 14.611, -4.428], [-10.436, 14.611, -4.428], [-6.262, 8.349, -2.952], [-6.262, 12.524, -2.952], [-2.087, 4.174, -2.952], [-2.087, 8.349, -2.952], [-10.436, 12.524, -2.952], [2.087, 4.174, -2.952], [0.0, 8.349, -1.476], [-4.174, 8.349, -1.476], [4.174, 4.174, -1.476], [0.0, 4.174, -1.476], [-4.174, 12.524, -1.476], [-8.349, 12.524, -1.476], [-4.174, 6.262, 0.0], [-4.174, 10.436, 0.0], [0.0, 2.087, 0.0], [0.0, 6.262, 0.0], [-8.349, 10.436, 0.0], [-8.349, 14.611, 0.0], [2.087, 6.262, 1.476], [-2.087, 6.262, 1.476], [-6.262, 14.611, 1.476], [-10.436, 14.611, 1.476], [-2.087, 10.436, 1.476], [-6.262, 10.436, 1.476], [-2.087, 4.174, 2.952], [-2.087, 8.349, 2.952], [-10.436, 12.524, 2.952], [2.087, 4.174, 2.952], [-6.262, 8.349, 2.952], [-6.262, 12.524, 2.952], [4.174, 4.174, 4.428], [0.0, 4.174, 4.428], [-4.174, 12.524, 4.428], [-8.349, 12.524, 4.428], [0.0, 8.349, 4.428], [-4.174, 8.349, 4.428], [0.014, 2.084, 5.884], [0.018, 6.262, 5.908], [-8.368, 10.435, 5.908], [-8.347, 14.608, 5.902], [-4.184, 6.261, 5.909], [-4.183, 10.439, 5.926], [-6.275, 14.654, 7.4], [-10.44, 14.574, 7.368], [-2.09, 10.46, 7.398], [-6.293, 10.442, 7.387], [2.123, 6.241, 7.368], [-2.084, 6.252, 7.357], [-6.355, 12.548, 8.84], [-2.014, 4.161, 8.824], [2.176, 4.133, 8.824], [-2.094, 8.339, 8.847], [-6.267, 8.367, 8.911], [-10.502, 12.548, 8.919], [0.041, 8.286, 10.231], [-4.269, 12.506, 10.272], [0.113, 4.124, 10.27], [-8.41, 12.678, 10.382], [-4.146, 8.375, 10.38], [-8.391, 16.622, 10.477], [-8.491, 10.484, 11.644], [-4.095, 6.18, 11.706], [0.252, 6.236, 11.758], [-0.121, 2.106, 11.829], [-4.194, 10.499, 11.88], [-8.346, 14.603, 12.097], [-1.913, 5.825, 12.929], [-6.434, 10.475, 13.087], [-10.661, 14.332, 13.351], [-2.061, 2.563, 13.565], [-10.001, 10.466, 13.674], [-7.459, 7.569, 14.02], [-4.863, 5.413, 14.021], [-8.24, 14.424, 14.8], [-0.688, 7.049, 15.044], [2.046, 4.361, 15.005], [-5.858, 12.225, 15.113], [-3.044, 9.27, 15.218], [-2.416, 4.639, 15.375], [-10.451, 12.531, 15.45], [-7.559, 9.859, 15.538], [-0.062, 2.434, 15.575], [-5.288, 7.556, 15.684], [-2.906, 7.001, 15.823], [-8.1, 12.272, 15.848], [-0.014, 4.907, 16.1], [-5.146, 10.052, 16.184], [2.361, 2.358, 16.246], [-7.473, 15.226, 16.988], [2.762, 5.29, 17.086], [0.33, 7.681, 17.121], [-2.324, 10.342, 17.225], [-4.76, 12.798, 17.185], [-9.062, 11.16, 17.733], [-3.869, 6.021, 17.756], [-1.369, 3.641, 17.814], [1.042, 1.078, 17.856], [-6.467, 8.723, 17.899], [-6.9, 13.232, 18.398], [3.118, 3.222, 18.477], [0.75, 5.641, 18.46], [-1.803, 8.205, 18.391], [-4.376, 10.757, 18.506], [-7.057, 10.702, 19.155], [-9.465, 13.116, 19.172], [0.562, 3.081, 19.218], [-1.892, 5.622, 19.137], [-4.417, 8.079, 19.103], [-9.765, 10.37, 20.03], [0.301, 0.353, 20.112], [-2.149, 2.861, 20.072], [-4.701, 5.325, 20.027], [-7.208, 7.896, 20.111], [-5.693, 11.986, 20.743], [-8.158, 14.452, 20.764], [1.905, 4.408, 20.804], [-0.575, 6.919, 20.724], [-3.115, 9.416, 20.711], [-7.787, 9.896, 21.431], [-10.226, 12.334, 21.455], [-0.21, 2.334, 21.501], [-2.711, 4.863, 21.407], [-5.186, 7.313, 21.397], [-7.644, 12.478, 22.152], [2.409, 2.434, 22.175], [-0.096, 4.954, 22.141], [-2.574, 7.453, 22.098], [-5.116, 9.968, 22.059], [-4.893, 12.693, 23.02], [-7.389, 15.176, 23.059], [2.632, 5.184, 23.093], [0.123, 7.703, 23.011], [-2.358, 10.183, 22.984], [-8.971, 11.134, 23.756], [1.102, 1.084, 23.763], [-1.476, 3.672, 23.733], [-3.91, 6.115, 23.709], [-6.435, 8.632, 23.652], [-6.858, 13.191, 24.429], [3.174, 3.186, 24.451], [0.617, 5.743, 24.413], [-1.853, 8.227, 24.392], [-4.337, 10.691, 24.347], [-6.963, 10.576, 25.08], [-9.432, 13.122, 25.135], [0.523, 3.101, 25.061], [-1.955, 5.646, 25.133], [-4.452, 8.119, 25.04], [-9.714, 10.317, 26.034], [0.336, 0.313, 26.059], [-2.289, 2.934, 26.013], [-4.691, 5.356, 26.004], [-7.19, 7.859, 25.929], [-5.585, 11.879, 26.663], [-8.14, 14.389, 26.77], [1.842, 4.44, 26.66], [-0.655, 6.939, 26.746], [-3.136, 9.474, 26.669]]}, "structure_relaxed_in_r2scan": {"lattice_angstrom": [[4.174, 4.174, 0.0], [-12.523, 12.523, 0.0], [0.019, 0.059, 42.215]], "species": ["Pd", "Pd", "Pd", "Pd", "Pd", "Si", "Si", "Si", "Si", "Si", "Si", "Si", "Si", "Si", "Si", "Pd", "Pd", "Pd", "Pd", "Pd", "Pd", "Pd", "Pd", "Pd", "Pd", "In", "In", "In", "In", "Pd", "In", "In", "In", "P", "P", "P", "P", "P", "P", "In", "In", "In", "In", "In", "In", "P", "P", "P", "P", "P", "P", "In", "In", "In", "In", "In", "In", "P", "P", "P", "P", "P", "P", "In", "In", "In", "In", "In", "In", "P", "P", "P", "P", "P", "P", "In", "In", "In", "In", "In", "In", "P", "P", "P", "P", "P", "P", "In", "In", "In", "In", "In", "In", "P", "P", "P", "P", "P", "P", "In", "In", "In", "In", "In", "In", "P", "P", "P", "P", "P", "P", "In", "In", "In", "In", "In", "In", "P", "P", "P", "P", "P", "P", "In", "In", "In", "In", "In", "In", "In", "Pd", "Pd", "Pd", "Pd", "Pd", "Pd", "Pd", "Pd", "Pd", "Pd", "Si", "Si", "Si", "Si", "Si", "Si", "Si", "Si", "Si", "Si", "Pd", "Pd", "Pd", "Pd", "Pd", "Pd", "Pd", "Pd", "Pd", "Pd", "Si", "Si", "Si", "Si", "Si", "Si", "Si", "Si", "Si", "Si", "Pd", "Pd", "Pd", "Pd", "Pd", "Pd", "Pd", "Pd", "Pd", "Pd", "Si", "Si", "Si", "Si", "Si", "Si", "Si", "Si", "Si", "Si", "Pd", "Pd", "Pd", "Pd", "Pd", "Pd", "Pd", "Pd", "Pd", "Pd", "Si", "Si", "Si", "Si", "Si", "Si", "Si", "Si", "Si", "Si", "Pd", "Pd", "Pd", "Pd", "Pd"], "cartesian_positions_angstrom": [[-0.291, 2.294, -15.006], [-5.201, 7.379, -14.994], [-7.713, 9.741, -14.922], [-10.175, 12.255, -14.896], [-2.744, 4.826, -14.836], [2.208, 2.313, -14.338], [-0.191, 4.728, -14.283], [-7.656, 12.192, -14.244], [-5.221, 9.813, -14.277], [-2.722, 7.438, -14.192], [-2.29, 10.242, -13.412], [2.504, 5.136, -13.311], [-4.836, 12.582, -13.248], [-11.108, 11.287, -12.951], [-3.774, 4.0, -12.844], [0.853, 1.128, -12.747], [-6.474, 8.459, -12.68], [-1.427, 3.325, -12.62], [-4.138, 6.331, -12.542], [-8.749, 10.772, -12.438], [-9.209, 15.555, -12.358], [0.275, 5.903, -12.246], [-6.996, 13.238, -12.209], [-4.279, 10.525, -12.181], [-1.862, 8.278, -12.093], [0.862, 3.338, -11.153], [-9.509, 13.21, -11.117], [-2.064, 6.021, -10.645], [-6.596, 10.424, -10.66], [-4.226, 8.32, -10.402], [-6.206, 6.349, -10.39], [-2.226, 2.328, -10.195], [-10.116, 10.267, -10.043], [-2.094, 8.307, -8.994], [2.01, 4.247, -8.971], [-6.32, 8.444, -8.904], [-6.231, 12.282, -8.806], [-10.374, 12.46, -8.808], [-2.155, 4.356, -8.723], [-4.16, 12.446, -7.321], [-8.308, 12.502, -7.324], [-0.112, 8.411, -7.357], [-4.163, 8.367, -7.448], [4.134, 4.178, -7.469], [0.012, 4.246, -7.358], [-8.344, 10.396, -5.883], [-8.35, 14.639, -5.922], [-4.194, 6.316, -5.9], [-4.166, 10.382, -5.876], [-0.008, 2.092, -5.946], [-0.006, 6.315, -5.882], [-6.262, 6.262, -4.428], [-6.262, 10.436, -4.428], [2.087, 6.262, -4.428], [-2.087, 6.262, -4.428], [-6.262, 14.611, -4.428], [-10.436, 14.611, -4.428], [-6.262, 8.349, -2.952], [-6.262, 12.524, -2.952], [-2.087, 4.174, -2.952], [-2.087, 8.349, -2.952], [-10.436, 12.524, -2.952], [2.087, 4.174, -2.952], [0.0, 8.349, -1.476], [-4.174, 8.349, -1.476], [4.174, 4.174, -1.476], [0.0, 4.174, -1.476], [-4.174, 12.524, -1.476], [-8.349, 12.524, -1.476], [-4.174, 6.262, 0.0], [-4.174, 10.436, 0.0], [0.0, 2.087, 0.0], [0.0, 6.262, 0.0], [-8.349, 10.436, 0.0], [-8.349, 14.611, 0.0], [2.087, 6.262, 1.476], [-2.087, 6.262, 1.476], [-6.262, 14.611, 1.476], [-10.436, 14.611, 1.476], [-2.087, 10.436, 1.476], [-6.262, 10.436, 1.476], [-2.087, 4.174, 2.952], [-2.087, 8.349, 2.952], [-10.436, 12.524, 2.952], [2.087, 4.174, 2.952], [-6.262, 8.349, 2.952], [-6.262, 12.524, 2.952], [4.174, 4.174, 4.428], [0.0, 4.174, 4.428], [-4.174, 12.524, 4.428], [-8.349, 12.524, 4.428], [0.0, 8.349, 4.428], [-4.174, 8.349, 4.428], [0.007, 2.088, 5.879], [0.008, 6.266, 5.905], [-8.369, 10.438, 5.905], [-8.35, 14.609, 5.901], [-4.186, 6.264, 5.91], [-4.183, 10.441, 5.924], [-6.274, 14.656, 7.402], [-10.446, 14.586, 7.367], [-2.09, 10.46, 7.407], [-6.294, 10.446, 7.389], [2.113, 6.249, 7.366], [-2.088, 6.267, 7.37], [-6.351, 12.551, 8.836], [-2.021, 4.168, 8.818], [2.154, 4.148, 8.819], [-2.103, 8.352, 8.867], [-6.273, 8.375, 8.906], [-10.518, 12.558, 8.903], [0.048, 8.293, 10.25], [-4.27, 12.514, 10.287], [0.095, 4.122, 10.277], [-8.423, 12.692, 10.361], [-4.168, 8.402, 10.4], [-8.41, 16.653, 10.479], [-8.52, 10.505, 11.646], [-4.096, 6.205, 11.717], [0.266, 6.224, 11.744], [-0.121, 2.129, 11.854], [-4.223, 10.52, 11.902], [-8.354, 14.622, 12.047], [-1.908, 5.996, 12.959], [-6.477, 10.551, 13.109], [-10.633, 14.321, 13.354], [-2.078, 2.484, 13.631], [-10.085, 10.453, 13.643], [-7.475, 7.525, 14.064], [-4.846, 5.392, 14.031], [-8.271, 14.424, 14.884], [-0.688, 7.055, 15.114], [2.045, 4.328, 15.1], [-5.865, 12.239, 15.159], [-3.01, 9.258, 15.279], [-2.416, 4.652, 15.375], [-10.474, 12.521, 15.456], [-7.516, 9.824, 15.53], [-0.043, 2.393, 15.613], [-5.277, 7.535, 15.674], [-2.901, 7.006, 15.904], [-8.115, 12.212, 15.814], [-0.025, 4.899, 16.145], [-5.126, 10.043, 16.221], [2.351, 2.321, 16.299], [-7.467, 15.256, 17.041], [2.772, 5.294, 17.165], [0.349, 7.69, 17.168], [-2.3, 10.361, 17.266], [-4.723, 12.766, 17.199], [-8.993, 11.132, 17.754], [-3.88, 6.021, 17.816], [-1.368, 3.612, 17.838], [1.022, 1.064, 17.89], [-6.457, 8.685, 17.92], [-6.877, 13.252, 18.374], [3.119, 3.205, 18.495], [0.733, 5.655, 18.486], [-1.798, 8.206, 18.378], [-4.351, 10.731, 18.523], [-7.014, 10.693, 19.155], [-9.428, 13.121, 19.142], [0.579, 3.087, 19.225], [-1.878, 5.618, 19.147], [-4.397, 8.088, 19.114], [-9.765, 10.338, 20.034], [0.287, 0.333, 20.131], [-2.169, 2.839, 20.088], [-4.722, 5.292, 20.072], [-7.221, 7.874, 20.116], [-5.662, 11.979, 20.739], [-8.147, 14.441, 20.773], [1.904, 4.411, 20.82], [-0.583, 6.926, 20.742], [-3.105, 9.41, 20.738], [-7.761, 9.89, 21.417], [-10.213, 12.334, 21.422], [-0.206, 2.332, 21.482], [-2.691, 4.85, 21.408], [-5.189, 7.327, 21.393], [-7.644, 12.45, 22.109], [2.394, 2.398, 22.137], [-0.116, 4.935, 22.114], [-2.597, 7.424, 22.08], [-5.132, 9.944, 22.035], [-4.877, 12.717, 23.013], [-7.364, 15.197, 23.046], [2.652, 5.197, 23.088], [0.15, 7.704, 23.021], [-2.332, 10.202, 22.997], [-8.96, 11.114, 23.725], [1.091, 1.076, 23.737], [-1.469, 3.647, 23.715], [-3.916, 6.104, 23.705], [-6.444, 8.631, 23.643], [-6.868, 13.196, 24.381], [3.173, 3.175, 24.393], [0.618, 5.717, 24.384], [-1.844, 8.208, 24.349], [-4.35, 10.697, 24.304], [-6.947, 10.598, 25.039], [-9.4, 13.136, 25.063], [0.548, 3.11, 25.013], [-1.926, 5.649, 25.091], [-4.437, 8.137, 24.977], [-9.723, 10.316, 25.993], [0.317, 0.292, 26.014], [-2.287, 2.9, 25.98], [-4.704, 5.329, 25.985], [-7.211, 7.852, 25.894], [-5.605, 11.902, 26.623], [-8.152, 14.382, 26.754], [1.863, 4.412, 26.608], [-0.671, 6.924, 26.743], [-3.118, 9.468, 26.609]]}}], "notes_on_the_results": {"notes": ["the chemical potentials given are in the middle of the range that the two crystals allow; the search could add or remove atoms at those, as if from a reservoir, and the interface energy includes what that gained; had the two crystals been their only source, with pure elements left over, the same cells would give about 1.2 J/m², or less if those elements reacted in turn"]}, "run_times": ["structure search with the learned potential PET-MAD, 4 runs (129 to 215 atoms): 596 to 1,524 s each on 16 vCPUs (AMD EPYC).", "r²SCAN relaxation in our DFT code, 4 runs (129 to 215 atoms): 163 to 368 s each on 16 vCPUs (AMD EPYC, Intel Xeon).", "r²SCAN single point in our DFT code (196 atoms): 354 s on 60 vCPUs (AMD EPYC).", "r²SCAN single point in our DFT code, 2 runs (195 to 215 atoms): 122 to 209 s each on 60 vCPUs (AMD EPYC, Intel Xeon).", "r²SCAN single point in our DFT code (129 atoms): 213 s on 16 vCPUs (Intel Xeon)."]}